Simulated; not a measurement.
{"formula": "Sr2Ca3Zn2", "space_group": "C2/m", "property": "magnetic ground state among collinear orders", "method": {"name": "r²SCAN", "program": "dft", "known_error": "On metals with no moment on V to Ni or in an f shell in our tests, it told rightly whether a magnet has a net moment or is an antiferromagnet in 4 of 7, gave moments to 7 of 18 that have no magnetic order, and made weak magnets' moments several times too large. Its competing phases and elements may have used any of our builds. Put on one zero, their energies agreed within 0.13 meV per atom in nine of ten, but about one magnetic run in fifty ended in another state."}, "notes": ["The moments are spins alone, and a site's is that within a sphere whose radius is about 0.4 of its atom's shortest bond.", "r²SCAN can give a metal moments that are too large, or that the real one lacks, and can choose the wrong order."], "caution": "Some of these results are doubtful; see the notes after them.", "structure": {"cell": {"a": 13.312, "b": 4.32, "c": 9.837, "beta": 115.29}, "sites": [["Sr", "4i", 0.3416, 0, 0.1963], ["Ca", "2a", 0, 0, 0], ["Ca", "4i", 0.1255, 0, 0.4338], ["Zn", "4i", 0.3381, 0, 0.7751]], "relaxed_in": "r²SCAN", "starting_structure": "a calculated one from the Alexandria database"}, "values": {"magnetic_order": "ferromagnetic", "kind_of_order_is_decided_in_this_method": false, "net_moment_μB_per_formula_unit": 0.51, "magnetisation_T": 0.023, "site_moments_μB": {"Zn": 0.15}, "spin_polarisation_at_fermi_level_percent": -19, "list_of_orders": [{"order": "parallel spins", "energy_meV_per_magnetic_atom": 0}, {"order": "no moments", "energy_meV_per_magnetic_atom": 49}]}, "ground_state": {"method": "r²SCAN", "program": "dft", "energy_above_hull_meV_per_atom": 31}, "notes_on_the_results": {"notes": ["A rougher run with slight opposed spins ended close enough in energy to parallel spins that those may not be the lowest, so the kind of order isn't decided.", "By their coarse meshes of k-points, the list's energies can be several meV off.", "The polarisation is averaged over about 0.1 eV, and is negative since it favours the minority spin.", "This is the lowest state found from 12 collinear starts. The list's distances and energies, per Zn, are from rougher runs with fewer k-points, on the structure relaxed from parallel spins. With the two compared states relaxed and with the full k-points, the best other state lies 44 meV per Zn higher. One rougher run, whose opposed spins are slight within the atomic spheres, ended 13.1 meV per Zn above parallel spins, and isn't counted among the other states. So parallel spins may lead by less or not at all."]}}